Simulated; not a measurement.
{"formula": "Ba3MgTa2O9", "space_group": "P-3m1", "property": "point defect", "of": {"defect": "O vacancy", "site": ["O", "6i", 0.1719, 0.8281, 0.6752]}, "method": {"name": "r²SCAN supercell at one k-point, searched from several starting structures in PBEsol, corrected for its size, and set against HSE06's band edges", "program": "VASP 6.6.1, with our DFT code for the band edges and the permittivity, and pydefect 0.10.1 for the correction", "known_error": "Seven anion vacancies' levels were 0.6 eV from measured ones on average; formation energies were 0.5 eV off for Schottky and Frenkel pairs, nearly all in halides, and a like calculation of neutral oxygen vacancies was 0.8 eV off."}, "notes": ["In such a compound of Ta, HSE06's gap may be too wide as well as too narrow, and the levels' depths err with it. The edges' error also passes into the formation energies of charged states, and of those with a shallow or localised carrier.", "The remaining notes are on the crystal's structure and ground state.", "In a wide-gap oxide of Ti, V, Nb, Ta, Mo or W, the gap in r²SCAN is typically 0 to 15% below the measured edge of absorption, by our tests."], "caution": "Some of these results are doubtful; see the notes after them.", "values": {"host_band_gap_eV": 4.86, "stable_charges": [2, 1, 0], "further_charges_may_be_stable": true, "transition_levels": [{"charges": "+2/+1", "above_valence_band_eV": 3.41, "below_conduction_band_eV": 1.45}, {"charges": "+1/0", "above_valence_band_eV": 4.21, "below_conduction_band_eV": 0.65}], "formation_energy_with_fermi_level_at_valence_band_top_eV": {"+2": -6.14, "+1": -2.73, "0": 1.48}, "formation_energy_with_fermi_level_in_mid_gap_eV": -1.29, "growth_for_these_energies": {"favours_the_defect": "most", "chemical_potentials_from_elements_at_0_K_eV": {"O": -5.43}, "in_equilibrium_with": ["elemental Ta", "solid MgO from the Materials Project", "solid BaO from the Materials Project"]}, "opposite_growth": {"chemical_potentials_from_elements_at_0_K_eV": {"O": -1.1}, "in_equilibrium_with": ["O₂ gas at 1000 K and 1 bar"], "adds_to_formation_energy_eV": 4.33}, "unpaired_electrons": {"+2": 0, "+1": 1, "0": 0}, "capture_of_a_carrier": {"charge_before": 1, "captures": "hole", "zero_phonon_line_eV": 3.41, "relaxation_energy_eV": 1.15, "mean_phonon_energy_meV": 57, "huang_rhys_factor": 20.3, "classical_barrier_to_nonradiative_capture_eV": 1.1, "emission_peak_if_radiative_eV": 2.26, "emission_width_at_300_K_eV": 0.67}}, "structure": {"cell": {"a": 5.781, "c": 7.103}, "sites": [["Ba", "1a", 0, 0, 0], ["Ba", "2d", "1/3", "2/3", 0.3363], ["Mg", "1b", 0, 0, 0.5], ["Ta", "2d", "1/3", "2/3", 0.823], ["O", "3e", 0.5, 0, 0], ["O", "6i", 0.1719, 0.8281, 0.6752]], "relaxed_in": "r²SCAN", "starting_structure": "a measured one from the Crystallography Open Database"}, "ground_state": {"method": "r²SCAN", "program": "our DFT code", "energy_above_hull_meV_per_atom": 0, "magnetic_order": "none"}, "notes_on_the_results": {"notes": ["Charges from +2 to 0 were calculated, in a supercell of 90 atoms whose images lie 10.0 Å apart. There, at one mean-value k-point, away from Γ, VASP relaxed seven defect structures with PBEsol, and then, with r²SCAN, the best at each charge that the defect held. A relaxation stops, often at its first step in the second functional, once it is predicted to gain under 4 meV more in the first or 8 meV in the second, and that gain is counted. One that runs out of steps may have up to 50 meV left. The size correction (after Kumagai and Oba) uses a static permittivity of 23 to 30 by axis. Of two sites it is on the one that is lowest at a charge of +2, by 0.49 eV in PBEsol. Its other charges were started only there, and on another site its levels may differ.", "Aligned by the mean electrostatic potential, HSE06's valence-band top lies 0.75 eV below r²SCAN's, and its conduction-band bottom 0.28 eV above r²SCAN's, whose gap is 3.83 eV with the supercell's settings. These values leave out spin–orbit coupling, which narrows the ground state's gap by 0.09 eV. Unless it is said below, a deep level stays put while those edges move, so its depth changes by that edge's shift.", "At a charge of +2, its nearest Ta (at first 1.93 Å away) moves about 0.25 Å outwards, and its nearest Mg (at first 2.12 Å away) moves about 0.2 Å outwards. At a charge of +1, with one unpaired electron and 41% of the atoms' spin on one Ta, its nearest Ta (at first 1.93 Å away) moves about 0.15 Å outwards, and its nearest Mg (at first 2.12 Å away) moves about 0.15 Å outwards. At a charge of 0, its nearest Ta (at first 1.93 Å away) moves about 0.05 Å outwards, and its nearest Mg (at first 2.12 Å away) moves about 0.05 Å outwards.", "At a charge of +1 the defect can capture a hole from the valence-band top, which frees 3.41 eV. The atoms then move, by 2.7 amu^½ Å in mass-weighted distance, and give 1.15 eV to phonons, so the emission peaks at 2.26 eV. Of that relaxation, 0.33 eV is the correction for the cell's size, mostly for the ions' polarisation beyond it. The motion and its forces are only those within the cell. By the forces that set off that motion, the phonons' mean energy is 57 meV, and so the Huang–Rhys factor is 20. That makes the band 0.60 eV wide at half its height in the cold, and 0.67 eV at 300 K. The two states' parabolas cross 1.1 eV up, which is the classical barrier to capture without light. Any error in HSE06's gap passes into these energies. Stiff modes rule the phonons' mean energy, so the Huang–Rhys factor is a lower bound. The hole is taken from its band's edge, though by this method it first traps itself in this crystal, by 0.50 eV, which would lower the zero-phonon line by as much. In our tests in GaN, this method's emission peaks were 0.15 to 0.9 eV too low.", "No run was made at a negative charge, since the search stops where PBEsol shows no level of the defect's own for more electrons, so such a state isn't ruled out.", "O₂ is taken as no richer than at 1000 K and 1 bar, and all else is at 0 K. With the Fermi level less than 3.07 eV above the valence-band top its energy is below zero, so it would form until it had pushed the Fermi level back."]}, "run_times": {"this_property": ["Our DFT code, r²SCAN single point (15 atoms, 4×4×4 k-mesh): 9 s on 4 vCPUs (AMD EPYC).", "Our DFT code, HSE06 single point with band energies (15 atoms, 36 k-points, bands at 1 k-point): 26 s on 16 vCPUs (AMD EPYC).", "Our DFT code, r²SCAN single point with band energies (15 atoms, 100 k-points, bands at 4 k-points): 12 s on 4 vCPUs (AMD EPYC).", "Our DFT code, r²SCAN DFPT Γ-point phonons, permittivity and Born charges with their ground state (15 atoms, 4×4×4 k-mesh, further k-points of its own for the field's response): 30 s on 16 vCPUs (AMD EPYC).", "pydefect, finite-size charge corrections, 8 runs: 2 to 3 s each on 4 vCPUs, summing to 20 s.", "Its runs, timed or not, include those on the perfect crystal, and any on an element, but not those behind its hull of competing phases."]}}